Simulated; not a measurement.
{"formula": "URu2Si2", "space_group": "I4/mmm", "property": "the optical frequencies, with the atoms that move in each", "method": {"name": "lattice dynamics at Γ, starting from the crystal as relaxed in revPBE+D3", "program": "our DFT code", "run_in": "revPBE+D3", "as_run": ["Our DFT code calculated the vibrations at Γ by perturbation theory in revPBE+D3, for the relaxed crystal, in its magnetic order and averaged over that order's domains."], "in_general": "The harmonic frequencies at the zone centre of the primitive cell are calculated in the ground state's own method and magnetic order, for a metal or an insulator. They leave out the longitudinal shift, anharmonicity and the rest of the zone, so they can't show that a crystal is stable. Against 15 or more crystals' measurements, r²SCAN's and HSE06's highest frequency was typically 2 or 3% off, more if soft. Our DFT code gives the force constants, or VASP the forces on displaced atoms, from which our own scripts take them. The scripts impose the crystal's symmetry and the acoustic sum rule, and find the modes."}, "notes": ["Our DFT code calculated the vibrations at Γ by perturbation theory in revPBE+D3, for the relaxed crystal, in its magnetic order and averaged over that order's domains."], "values": {"lowest_optical_vibration_at_Γ_in_cm⁻¹": 114, "highest_vibration_at_Γ_without_the_longitudinal_shift_in_cm⁻¹": 490}, "structure": {"cell": {"a": 4.088, "c": 9.425}, "sites": [["U", "2a", 0, 0, 0], ["Ru", "4d", 0, 0.5, 0.25], ["Si", "4e", 0, 0, 0.3753]], "relaxed_in": "revPBE+D3", "starting_structure": "a measured one from the Crystallography Open Database"}, "notes_on_the_results": {"notes": ["Optical vibrations at Γ in cm⁻¹, each with the element that has the largest share of its kinetic energy: 114 (52% U), 119 (×2, 51% U), 162 (100% Ru), 210 (×2, 73% Ru), 347 (82% Si), 389 (×2, 83% Si), 404 (×2, 73% Si), 490 (100% Si).", "Each element's frequency in cm⁻¹, if one of its atoms moved in every primitive cell, all in step, with the other atoms held, as a root mean square over sites and directions: U 88, Ru 211 and Si 377. The root mean square of all the frequencies at Γ, with the three acoustic ones as zero, is 276 cm⁻¹."]}, "run_times": {"this_calculation": ["Our DFT code, revPBE+D3 DFPT Γ-point phonons with their ground state (10 atoms, 576 k-points, spin-polarised): 20 min on 16 vCPUs (AMD EPYC)."]}}